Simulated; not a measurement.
{"formula": "Ba2ZnF8", "space_group": "C2/m", "property": "relaxed structure and formation energy", "method": {"name": "r²SCAN", "program": "dft", "known_error": "On oxides and halides in our tests, it missed measured formation enthalpies by 0.07 eV per atom and volumes by 1% on average. Its competing phases and elements may have used any of our builds. Put on one zero, their energies agreed within 0.13 meV per atom in nine of ten, but about one magnetic run in fifty ended in another state."}, "notes": ["The hull is built from a list of measured and predicted phases of these elements, in the same method. Most of those were relaxed by a learned potential and then loosely by DFT, which in a few left the potential's cell as it was.", "A label such as F1 counts that element's sites, in the structure's order.", "The formation energy is relative to bcc Ba, hcp Zn and F₂ molecules.", "Our list of phases has no other structure of this formula, so none was compared.", "Its gap is called direct or indirect in the zone of the magnetic cell, which is twice as large as the crystal's primitive cell and folds its bands.", "Where the moments lie on non-metals, the gap in r²SCAN can be far narrower than a hybrid functional's.", "r²SCAN can choose the wrong magnetic order, or give one to a crystal that really has none."], "structure": {"cell": {"a": 14.852, "b": 4.562, "c": 5.09, "beta": 110.14}, "sites": [["Ba", "4i", 0.3334, 0, 0.3263], ["Zn", "2a", 0, 0, 0], ["F", "4i", 0.0803, 0, 0.3698], ["F", "4i", 0.1126, 0, 0.9168], ["F", "4i", 0.2698, 0, 0.757], ["F", "4i", 0.4979, 0, 0.1854]], "relaxed_in": "r²SCAN", "before_relaxation": {"source": "a calculated one from the Alexandria database", "space_group": "C2/m", "cell": {"a": 15.662, "b": 4.596, "c": 5.067, "beta": 108.68}, "sites": [["Ba", "4i", 0.3365, 0, 0.3302], ["Zn", "2a", 0, 0, 0], ["F", "4i", 0.0801, 0, 0.3735], ["F", "4i", 0.1101, 0, 0.9106], ["F", "4i", 0.2659, 0, 0.7566], ["F", "4i", 0.4979, 0, 0.1903]]}}, "values": {"formation_energy_eV_per_atom": -2.963, "energy_above_hull_meV_per_atom": 60, "cohesive_energy_eV_per_atom": 4.11, "band_gap_eV": 0.76, "gap_is_direct": false, "least_direct_gap_eV": 0.85, "density_g_per_cm3": 5.05, "volume_Å3_per_atom": 14.72, "magnetic_order": "antiferromagnetic", "kind_of_order_is_decided_in_this_method": true, "net_moment_μB_per_formula_unit": 0.0, "dimensions_of_bonding": 3, "is_polar": false, "nearest_neighbours_Å": {"Zn–F": 1.85, "F–F": 1.91, "Ba–F": 2.67}, "neighbours": {"Ba": "11 F (10 at 2.67 to 2.86 and 1 at 3.22 Å) [1 more F at 3.84 Å]", "Zn": "8 F (2 at 1.85, 2 at 1.86 and 4 at 2.47 Å)", "F1": "1 Zn at 1.85 Å and 2 Ba at 2.81 Å", "F2": "1 Zn at 1.86 Å and 3 Ba (2 at 2.84 and 1 at 3.22 Å)", "F3": "4 Ba (1 at 2.67, 2 at 2.70 and 1 at 2.72 Å)", "F4": "1 F at 1.91 Å, 2 Zn at 2.47 Å and 2 Ba at 2.77 and 2.86 Å"}, "lowest_mixture_of_other_formulas": [{"formula": "Ba2Zn2F9", "space_group": "Pnma", "share_of_atoms": 0.591, "formation_energy_eV_per_atom": -3.174, "structure_is_by_analogy": true}, {"formula": "BaF2", "space_group": "Fm-3m", "share_of_atoms": 0.273, "formation_energy_eV_per_atom": -4.183, "structure_is_from": "the Materials Project"}, {"formula": "F2", "space_group": "C2/c", "share_of_atoms": 0.136, "formation_energy_eV_per_atom": -0.048, "structure_is_from": "the Materials Project"}], "energy_above_that_mixture_meV_per_atom": 60}, "notes_on_the_results": {"notes": ["DFT reaches this structure both by itself and after a learned potential has taken the relaxation's first steps. No distortion of lower symmetry was looked for, except any that an order of spins or orbitals brings, so the crystal may be unstable against one.", "Through its 11 F, Ba shares faces with 4 Ba, edges with 3 Ba and 4 Zn, and corners with 2 Ba and 1 Zn. Through its 8 F, Zn shares edges with 8 Ba and 2 Zn, and corners with 2 Ba."]}, "run_times": {"relaxation_and_ground_state": ["The learned potential PET-MAD, first guess at the structure, which DFT may not use (11 atoms): 20 s on 4 vCPUs (AMD EPYC).", "r²SCAN single point, 8 runs (11 atoms): from 10 s (120 k-points, light settings) to 19 s (144 k-points, spin-polarised, light settings) on 4 vCPUs (AMD EPYC), summing to 2.0 min.", "r²SCAN single point, 11 runs (spin-polarised): from 8 s (22 atoms, 60 k-points, light settings) to 21 s (44 atoms, 36 k-points, light settings) on 16 vCPUs (AMD EPYC), summing to 2.5 min.", "r²SCAN relaxation, 3 runs (11 atoms, spin-polarised): from 9 s (120 k-points, 2 steps) to 29 s (243 k-points, 11 steps) on 16 vCPUs (AMD EPYC), summing to 47 s.", "r²SCAN single point with band energies, 3 runs (22 atoms, 120 k-points, spin-polarised): from 24 s (bands at 43 k-points) to 43 s (bands at 133 k-points) on 16 vCPUs (AMD EPYC), summing to 91 s.", "Together these used 86 vCPU-minutes."]}}